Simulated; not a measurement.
{"formula": "Ti3Ni2Rh2", "space_group": "C2/m", "property": "electric field gradients and quadrupole couplings", "method": {"name": "r²SCAN", "program": "our DFT code", "known_error": "In our tests on 74 crystals, 83 quadrupole couplings of various elements lay typically 10% from the measured ones, and within 25% four times in five, though small ones can be far off."}, "notes": ["The gradients are for atoms at rest. Vzz is the tensor's principal value of largest size. A coupling is the size of eQVzz/h, for the isotope's tabulated quadrupole moment Q (Stone, IAEA, INDC(NDS)-0833, 2021). A site's number counts its element's sites in the structure's order.", "The gradient at Ni is less sure than the known error says. In our repeats of gradients over 0.3 × 10²¹ V/m² that passed our other checks, our DFT code's and VASP's sizes differed by over a quarter at 17 of 48 sites of Ni and 12 of 44 of Ir, against 4% of all others."], "caution": "Some of these results are doubtful; see the notes after them.", "values": {"sites": {"Ti1": {"Vzz_1e21_V_per_m2": -1.87, "asymmetry": 0.91, "Vzz_axis": "at 50° to its shortest bond (to Rh)", "isotope": "49Ti", "quadrupole_coupling_size_MHz": 11.2, "highest_NQR_line_MHz": 2.18}, "Ti2": {"Vzz_1e21_V_per_m2": 1.4, "asymmetry": 0.5, "Vzz_axis": "towards a neighbouring Ti", "isotope": "49Ti", "quadrupole_coupling_size_MHz": 8.38, "highest_NQR_line_MHz": 1.75}, "Ni": {"Vzz_1e21_V_per_m2": -1.26, "asymmetry": 0.82, "isotope": "61Ni", "quadrupole_coupling_size_MHz": 4.94, "highest_NQR_line_MHz": 2.74}, "Rh": {"Vzz_1e21_V_per_m2": -8.4, "asymmetry": 0.47}}}, "structure": {"cell": {"a": 8.12, "b": 3.823, "c": 6.289, "beta": 101.82}, "sites": [["Ti", "2a", 0, 0, 0], ["Ti", "4i", 0.3998, 0, 0.3031], ["Ni", "4i", 0.1358, 0, 0.433], ["Rh", "4i", 0.3043, 0, 0.8579]], "relaxed_in": "r²SCAN", "starting_structure": "a calculated one from the Alexandria database"}, "ground_state": {"method": "r²SCAN", "program": "our DFT code", "energy_above_hull_meV_per_atom": 84, "magnetic_order": "none"}, "notes_on_the_results": {"notes": ["At Ni and Rh, a coarser mesh of k-points may change the gradient by up to a quarter, or by 0.04 × 10²¹ V/m² where it is small.", "Where the asymmetry is near 1, Vzz's sign and axis say little."]}, "run_times": {"this_property": ["Our DFT code, r²SCAN single point with electric field gradients, 2 runs (7 atoms): 25 s (4,500 k-points) and 51 s (1,920 k-points) on 16 vCPUs."]}}